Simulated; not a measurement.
{"formula": "NiRuGaAl", "space_group": "Pmmm", "property": "plasma frequency and Fermi velocity", "method": {"name": "r²SCAN", "program": "The DFT code and BoltzTraP2 26.3.1", "known_error": "In our tests on 28 metals, its plasma frequencies missed the measured ones by 13% in the median and were mostly too high, most of all in the magnets Fe and FeSn, at 1.7 and 2.6 times the measured."}, "notes": ["BoltzTraP2 interpolated the bands from 637 irreducible k-points. The sums over the Fermi surface are at 300 K, without spin–orbit coupling. The plasma frequency is Drude's, unscreened. All electrons are taken to have one mean free path λ, which isn't calculated. Correlations that make electrons heavier are left out."], "values": {"plasma_frequency_eV": 4.85, "rms_fermi_velocity_1e5_m_per_s": 7.02, "resistivity_times_mean_free_path_1e-16_ohm_m2": 16.5, "lowest_plasma_frequency_eV": 4.71, "highest_plasma_frequency_eV": 5.04, "resistivity_times_mean_free_path_along_best_axis_1e-16_ohm_m2": 15.7, "resistivity_times_mean_free_path_along_worst_axis_1e-16_ohm_m2": 17.7}, "structure": {"cell": {"a": 3.032, "b": 4.068, "c": 4.091}, "sites": [["Ni", "1a", 0, 0, 0], ["Ru", "1g", 0, 0.5, 0.5], ["Ga", "1f", 0.5, 0.5, 0], ["Al", "1d", 0.5, 0, 0.5]], "relaxed_in": "r²SCAN", "starting_structure": "a calculated one from the Alexandria database"}, "ground_state": {"method": "r²SCAN", "program": "dft", "energy_above_hull_meV_per_atom": 2, "magnetic_order": "none"}, "notes_on_the_results": {"notes": ["The plasma frequency is 5.04 eV along b, 4.78 along a and 4.71 along c, with a root mean square of 4.85. On their own k-mesh, these sums have 0.23 states per eV and atom at the Fermi level.", "The resistivity times λ is 15.7 × 10⁻¹⁶ Ω m² along b, 16.3 along a and 17.7 along c, with a harmonic mean of 16.5."]}, "run_times": {"this_property": ["r²SCAN single point with band energies, 3 runs (4 atoms, 882 k-points): from 8 s (bands at 246 k-points) to 14 s (bands at 320 k-points) on 4 vCPUs (AMD EPYC), summing to 35 s.", "BoltzTraP2, band interpolation and Boltzmann transport, 2 runs (4 atoms, 4 bands): 11 s (246 irreducible k-points) and 11 s (637 irreducible k-points) on 4 vCPUs (AMD EPYC).", "Together these used 3.8 vCPU-minutes."]}}